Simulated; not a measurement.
{"formula": "MnScInS3", "space_group": "Pnma", "property": "relaxed structure and formation energy", "method": {"name": "r²SCAN", "program": "dft", "known_error": "On compounds other than oxides and halides in our tests, it missed measured formation enthalpies by 0.06 eV per atom and volumes by 1.6% on average. Its competing phases and elements may have used any of our builds. Put on one zero, their energies agreed within 0.13 meV per atom in nine of ten, but about one magnetic run in fifty ended in another state."}, "notes": ["A learned potential took the relaxation's first steps, and DFT finished it. No distortion of lower symmetry was looked for, except any that an order of spins or orbitals brings, so the crystal may be unstable against one.", "The hull is built from a list of measured and predicted phases of these elements, in the same method. Most of those were relaxed by a learned potential and then loosely by DFT, which in a few left the potential's cell as it was.", "In our tests the cohesive energies of 22 transition metals missed by 0.4 eV per atom on average, and a compound carries its elements' errors in proportion.", "A label such as S1 counts that element's sites, in the structure's order.", "Our list of phases has no other structure of this formula, so none was compared.", "Its gap is called direct or indirect in the zone of the magnetic cell, which is twice as large as the crystal's primitive cell and folds its bands.", "r²SCAN can choose the wrong magnetic order, or give one to a crystal that really has none."], "caution": "Some of these results are doubtful; see the notes after them.", "values": {"formation_energy_eV_per_atom": -1.336, "energy_above_hull_meV_per_atom": 79, "cohesive_energy_eV_per_atom": 4.42, "band_gap_eV": 1.01, "gap_is_direct": false, "least_direct_gap_eV": 1.03, "density_g_per_cm3": 4.05, "volume_Å3_per_atom": 21.24, "magnetic_order": "antiferromagnetic", "kind_of_order_is_decided_in_this_method": true, "net_moment_μB_per_formula_unit": 0.0, "dimensions_of_bonding": 3, "is_polar": false, "nearest_neighbours_Å": {"Mn–S": 2.38, "Sc–S": 2.53, "In–S": 2.69}, "neighbours": {"Mn": "4 S (1 at 2.38, 1 at 2.41 and 2 at 2.57 Å) and 2 In at 3.10 Å [MnS₄, with angles of 92, 94, 99 and 164°]", "Sc": "6 S at 2.53 to 2.68 Å [ScS₆ octahedron, angles 87 to 97°]", "In": "3 S (2 at 2.69 and 1 at 2.80 Å) and 2 Mn at 3.10 Å [InS₃, with angles of 80 and 88°]", "S1": "1 Mn at 2.38 Å, 1 Sc at 2.54 Å and 2 In at 2.69 Å", "S2": "1 Mn at 2.41 Å, 2 Sc at 2.53 Å and 1 In at 2.80 Å", "S3": "2 Mn at 2.57 Å and 3 Sc (2 at 2.66 and 1 at 2.68 Å)"}, "shortest_distances_of_other_pairs_Å": {"Mn–Sc": 3.61, "Mn–Mn": 3.74, "Sc–Sc": 3.74, "In–In": 3.74, "Sc–In": 3.9}, "lowest_mixture_of_other_formulas": [{"formula": "MnSc2S4", "space_group": "Fd-3m", "share_of_atoms": 0.583, "formation_energy_eV_per_atom": -1.903, "structure_is_from": "the Materials Project"}, {"formula": "MnS", "space_group": "F-43m", "share_of_atoms": 0.167, "formation_energy_eV_per_atom": -1.12, "structure_is_from": "the Materials Project"}, {"formula": "InS", "space_group": "P6_3/mmc", "share_of_atoms": 0.167, "formation_energy_eV_per_atom": -0.707, "structure_is_by_analogy": true}, {"formula": "In", "share_of_atoms": 0.083}], "energy_above_that_mixture_meV_per_atom": 79}, "structure": {"cell": {"a": 8.94, "b": 3.739, "c": 15.248}, "sites": [["Mn", "4c", 0.2303, 0.25, 0.1369], ["Sc", "4c", 0.3436, 0.25, 0.4387], ["In", "4c", -0.0031, 0.25, 0.6644], ["S", "4c", 0.2067, 0.25, 0.2927], ["S", "4c", 0.3259, 0.25, 0.9894], ["S", "4c", 0.4569, 0.25, 0.6017]], "relaxed_in": "r²SCAN", "before_relaxation": {"source": "a calculated one from the Open Quantum Materials Database", "space_group": "Pnma", "cell": {"a": 8.926, "b": 3.76, "c": 14.947}, "sites": [["Mn", "4c", 0.2164, 0.25, 0.1362], ["Sc", "4c", 0.3407, 0.25, 0.4429], ["In", "4c", 0.0082, 0.25, 0.6688], ["S", "4c", 0.2048, 0.25, 0.2931], ["S", "4c", 0.3311, 0.25, 0.9949], ["S", "4c", 0.4654, 0.25, 0.6044]]}}, "notes_on_the_results": {"notes": ["Through its 4 S, Mn shares edges with 3 Sc, and corners with 2 Mn (Mn–S–Mn 94°), 3 Sc and 3 In. Through its 6 S, Sc shares edges with 3 Mn, 4 Sc and 2 In, and corners with 3 Mn. Through its 3 S, In shares edges with 2 Sc, and corners with 3 Mn and 2 In (In–S–In 88°).", "The formation energy is relative to antiferromagnetic δ-Mn (lower in r²SCAN than its usual form), hcp Sc (ferromagnetic in r²SCAN, unlike the real metal; the moments lower that metal by about 40 meV per Sc atom), tetragonal In and orthorhombic S₈.", "The MnS in the mixture lies 45 meV per atom below its usual form, which is in space group Fm-3m (COD 9008675).", "The InS in the mixture lies 5 meV per atom below a measured form, which is in space group Pnnm (COD 1540925).", "Without a U, the gap in r²SCAN of a compound with moments on an open d shell can be several times too narrow."]}, "run_times": {"relaxation_and_ground_state": ["The learned potential PET-OMat, first guess at the structure, which DFT may not use (24 atoms): 10 s on 4 vCPUs (AMD EPYC).", "r²SCAN single point, 4 runs (24 atoms, spin-polarised): from 35 s (20 k-points) to 45 s (32 k-points, light settings) on 4 vCPUs (Intel Xeon), summing to 2.7 min.", "r²SCAN single point, 11 runs (spin-polarised): from 9 s (24 atoms, 32 k-points, light settings) to 43 s (48 atoms, 40 k-points) on 16 vCPUs, summing to 3.8 min.", "r²SCAN relaxation, 2 runs (spin-polarised): 25 s (24 atoms, 42 k-points, 7 steps) and 39 s (48 atoms, 12 k-points, 8 steps) on 16 vCPUs (AMD EPYC).", "r²SCAN single point with band energies, 5 runs (48 atoms, 40 k-points, spin-polarised): from 34 s (bands at 8 k-points) to 91 s (bands at 20 k-points) on 16 vCPUs, summing to 4.8 min.", "Together these used 2.7 vCPU-hours."]}}